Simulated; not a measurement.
{"formula": "Na2PbThSe4", "space_group": "P2/m", "property": "relaxed structure and formation energy", "method": {"name": "r²SCAN+rVV10", "program": "our DFT code"}, "notes": ["A learned potential took the relaxation's first steps, and DFT finished it. No distortion of lower symmetry was looked for, except any that an order of spins or orbitals brings, so the crystal may be unstable against one.", "The values with spin–orbit coupling rest on a further run, with no atom moved. All the others leave it out. In our tests on ThN and ThTe, the coupling raised the formation energy by 0.01 eV per atom in our DFT code, but by 0.06 and 0.03 in VASP.", "The hull is built from a list of measured and predicted phases of these elements, in the same method. Most of those were relaxed by a learned potential and then loosely by DFT, which in a few left the potential's cell as it was.", "In our tests the cohesive energies of Th to Cm missed by up to 1 eV per atom.", "Without spin–orbit coupling, which lowers free atoms of Tl, Pb, Bi and Po, the cohesive energy is too high.", "A label such as Na1 counts that element's sites, in the structure's order.", "The formation energy is relative to bcc Na, fcc Pb, fcc Th and trigonal Se.", "Our list of phases has no other structure of this formula, so none was compared.", "Thorium has no stable isotope, so this crystal is radioactive."], "caution": "Some of these results are doubtful; see the notes after them.", "structure": {"cell": {"a": 7.249, "b": 4.296, "c": 7.488, "beta": 109.42}, "sites": [["Na", "1a", 0, 0, 0], ["Na", "1f", 0, 0.5, 0.5], ["Pb", "1e", 0.5, 0.5, 0], ["Th", "1g", 0.5, 0, 0.5], ["Se", "2m", 0.2571, 0, 0.736], ["Se", "2n", 0.2603, 0.5, 0.2653]], "relaxed_in": "r²SCAN+rVV10", "before_relaxation": {"source": "a calculated one from the Alexandria database", "space_group": "P2/m", "cell": {"a": 7.38, "b": 4.337, "c": 7.559, "beta": 109.24}, "sites": [["Na", "1a", 0, 0, 0], ["Na", "1f", 0, 0.5, 0.5], ["Pb", "1e", 0.5, 0.5, 0], ["Th", "1g", 0.5, 0, 0.5], ["Se", "2m", 0.2606, 0, 0.7353], ["Se", "2n", 0.2652, 0.5, 0.2686]]}}, "values": {"formation_energy_eV_per_atom": -1.471, "energy_above_hull_meV_per_atom": 17, "cohesive_energy_eV_per_atom": 4.29, "band_gap_eV": 1.78, "gap_is_direct": false, "least_direct_gap_eV": 2.04, "density_g_per_cm3": 6.05, "volume_Å3_per_atom": 27.49, "magnetic_order": "none", "formation_energy_with_spin_orbit_eV_per_atom": -1.442, "band_gap_with_spin_orbit_eV": 1.75, "least_direct_gap_with_spin_orbit_eV": 2.01, "dimensions_of_bonding": 3, "is_polar": false, "nearest_neighbours_Å": {"Th–Se": 2.88, "Na–Se": 2.98, "Pb–Se": 3.04}, "neighbours": {"Na1": "6 Se (4 at 3.10 and 2 at 3.13 Å) [NaSe₆ octahedron]", "Na2": "6 Se (2 at 2.98 and 4 at 3.00 Å) [NaSe₆ octahedron]", "Pb": "6 Se (2 at 3.04 and 4 at 3.05 Å) [PbSe₆ octahedron, angles 85 to 95°]", "Th": "6 Se (2 at 2.88 and 4 at 2.95 Å) [ThSe₆ octahedron, angles 86 to 94°]", "Se1": "1 Th at 2.88 Å, 3 Na (2 at 3.00 and 1 at 3.13 Å) and 2 Pb at 3.05 Å", "Se2": "2 Th at 2.95 Å, 3 Na (1 at 2.98 and 2 at 3.10 Å) and 1 Pb at 3.04 Å"}, "lowest_mixture_of_other_formulas": [{"formula": "Na2ThSe3", "space_group": "C2/m", "share_of_atoms": 0.75, "formation_energy_eV_per_atom": -1.76, "structure_is_from": "Alexandria"}, {"formula": "PbSe", "space_group": "Fm-3m", "share_of_atoms": 0.25, "formation_energy_eV_per_atom": -0.669, "structure_is_from": "the Materials Project"}], "energy_above_that_mixture_meV_per_atom": 17}, "notes_on_the_results": {"notes": ["Through its 6 Se, Na1 shares edges with 6 Na, 4 Pb and 2 Th, and corners with 6 Th. Through its 6 Se, Na2 shares edges with 6 Na, 2 Pb and 4 Th, and corners with 6 Pb. Through its 6 Se, Pb shares edges with 6 Na, 2 Pb and 4 Th, and corners with 6 Na. Through its 6 Se, Th shares edges with 6 Na, 4 Pb and 2 Th, and corners with 6 Na.", "No moments survive from a start with parallel spins.", "The band gap is indirect, from a point near k = (0, 0.06, 0.5) to Γ. The least direct gap lies at the zone-boundary point k = (0.5, 0, −0.5). Here k is in the reciprocal axes of the conventional cell.", "Spin–orbit coupling narrows the gap in r²SCAN+rVV10 little, if at all. In our tests on such compounds of Pb, Bi or Po, that gap was typically 20 to 30% narrower than HSE06's, which may itself be too wide."], "on_the_method": {"known_error": "On compounds with a large volume per atom in our tests, it missed measured formation enthalpies by 0.06 eV per atom and volumes by 1.7% on average. Its competing phases and elements may have used any of our builds. Put on one zero, their energies agreed within 0.13 meV per atom in nine of ten, but about one magnetic run in fifty ended in another state."}}, "run_times": {"relaxation_and_ground_state": ["The learned potential PET-MAD, first guess at the structure, which DFT may not use (8 atoms): 15 s on 4 vCPUs (AMD EPYC).", "Our DFT code, r²SCAN+rVV10 single point, 3 runs (8 atoms): from 10 s (48 k-points, spin-polarised) to 14 s (168 k-points) on 4 vCPUs (Intel Xeon), summing to 36 s.", "Our DFT code, r²SCAN+rVV10 relaxation (8 atoms, 48 k-points, 5 steps): 14 s on 4 vCPUs (Intel Xeon).", "Our DFT code, r²SCAN+rVV10 single point with band energies (8 atoms, 48 k-points, bands at 109 k-points): 10 s on 16 vCPUs (Intel Xeon).", "Our DFT code, r²SCAN+rVV10 single point with band energies, 2 runs (8 atoms, 48 k-points): 16 s (bands at 37 k-points) and 26 s (bands at 54 k-points) on 4 vCPUs (Intel Xeon).", "Our DFT code, r²SCAN+rVV10+SOC single point with band energies (8 atoms, 32 k-points, bands at 13 k-points): 23 s on 16 vCPUs (Intel Xeon).", "Together these used 16 vCPU-minutes."]}}